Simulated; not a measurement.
{"material": "amorphous Hf₇₀Y₃₀ oxide", "nominal_atomic_percent": {"Hf": 24.56, "O": 64.91, "Y": 10.53}, "how_its_cells_were_made": "The learned potential PET-MAD-S 1.6 cooled 6 melts of about 98 atoms (starting temperature 4300 to 4500 K) at 95 to 290 K/ps, with its pressure corrected to DFT's, to 45% of their starting temperature, and then to 300 K in a few ps. VASP, in r²SCAN+rVV10 without spin, then relaxed each glass's atoms and volume at 0 K. Springs kept the hot anions from pairing. So fast a quench leaves more disorder than a real glass has, and the composition may really crystallise or unmix.", "cell": "Number 3 of 6. One cell's values scatter about the glass's.", "atoms_in_the_cell": {"Hf": 24, "O": 63, "Y": 10}, "structure": {"method": "A learned potential's quench, last relaxed in r²SCAN+rVV10 by our DFT code.", "cubic_cell_side_angstrom": 10.708, "positions_angstrom": {"Hf": [[4.14, 3.83, 1.2], [2.82, 10.7, 1.99], [3.59, 4.96, 5.15], [9.68, 2.48, 5.69], [1.52, 3.58, 3.22], [7.61, 8.0, 8.13], [6.93, 4.93, 10.25], [2.24, 1.49, 9.79], [10.44, 0.17, 2.93], [5.5, 1.22, 0.36], [1.75, 5.19, 10.17], [9.88, 5.75, 1.54], [1.56, 8.48, 10.54], [7.7, 10.6, 5.18], [9.87, 2.97, 0.16], [4.74, 3.18, 8.33], [9.6, 7.49, 5.14], [8.01, 8.62, 2.56], [6.72, 5.81, 2.93], [1.83, 2.03, 6.69], [1.8, 7.38, 7.43], [8.72, 10.49, 0.03], [7.92, 1.93, 8.32], [9.73, 4.9, 8.09]], "O": [[3.23, 5.98, 6.83], [5.75, 4.99, 1.42], [8.51, 3.58, 9.37], [1.53, 0.55, 8.2], [9.3, 5.98, 6.42], [8.12, 6.72, 1.59], [8.83, 9.3, 9.16], [2.35, 4.83, 1.43], [6.31, 7.06, 6.8], [6.81, 1.66, 4.76], [0.75, 8.2, 5.91], [6.01, 4.78, 8.31], [6.07, 1.76, 7.71], [1.34, 9.62, 3.17], [3.36, 8.03, 4.42], [7.17, 9.52, 0.92], [5.89, 7.66, 2.56], [5.91, 6.61, 10.19], [7.17, 0.93, 10.01], [7.61, 4.37, 4.03], [10.34, 6.81, 3.29], [1.6, 10.53, 0.18], [3.63, 4.55, 9.89], [4.89, 3.69, 6.2], [0.73, 6.94, 0.77], [8.72, 0.84, 6.85], [3.76, 0.12, 3.69], [1.99, 5.45, 4.05], [5.86, 8.79, 8.9], [8.33, 3.5, 6.87], [3.83, 3.63, 3.22], [9.31, 9.42, 4.09], [2.5, 3.13, 5.16], [8.71, 8.78, 6.57], [1.11, 3.06, 10.29], [0.1, 3.12, 7.27], [10.6, 3.92, 1.96], [8.27, 6.22, 8.9], [7.75, 7.22, 4.25], [5.33, 5.82, 4.49], [9.29, 1.39, 1.43], [8.27, 4.17, 1.11], [9.67, 1.21, 9.48], [9.16, 1.24, 4.08], [2.74, 7.13, 9.55], [6.14, 9.85, 6.17], [1.32, 1.48, 2.68], [9.72, 9.5, 1.53], [2.76, 2.91, 8.21], [4.22, 1.17, 9.35], [0.52, 0.75, 5.72], [6.78, 9.78, 3.63], [0.73, 8.57, 8.71], [2.97, 8.47, 1.33], [3.38, 1.92, 0.92], [5.82, 2.12, 2.08], [10.67, 3.54, 4.47], [0.89, 5.69, 8.25], [5.7, 3.19, 10.29], [4.52, 10.34, 0.91], [3.5, 0.83, 6.25], [3.32, 8.72, 7.23], [10.3, 5.02, 10.3]], "Y": [[7.8, 2.57, 2.86], [5.26, 8.34, 0.64], [4.78, 10.4, 7.74], [4.67, 1.92, 4.55], [6.86, 4.99, 6.11], [1.89, 7.33, 2.98], [2.41, 9.83, 5.22], [10.35, 10.2, 7.68], [4.72, 6.73, 8.37], [5.5, 8.16, 4.77]]}}, "density": {"method": "The volume that VASP's r²SCAN+rVV10 gave after the learned potential's quench.", "known_error": "It was 4% from the measured density (root mean square) in 45 oxide glasses and dense films.", "g_per_cm3": 8.36}, "thermal_conductivity": {"method": "Calculated by the harmonic theory of Allen and Feldman, in r²SCAN+rVV10 without spin, by our plane-wave PAW DFT code. That relaxed the cell's atoms again at its volume, to 0.003 eV/Å, and found its force constants by perturbation theory, at 500 eV and Γ. They were interpolated to 4×4×4 wavevectors, with the long-ranged forces of the Born charges. A mode's diffusivity sums its couplings to the others by the heat flux, and we gave that sum's delta function a Gaussian's standard deviation of 1.1 meV, which is four spacings of the lower half of the modes. The modes have Bose–Einstein statistics, and the structure is frozen at every temperature. Anharmonicity, the long free paths of sound waves, any electrons' heat and a film's interfaces are left out.", "known_error": "It usually reads low, and it failed its check on films. For about 55 bulk oxide glasses at room temperature, it gave a median 0.8 of the measured value, and 0.65 to 1.1 for eight in ten. About a quarter of those were measured as diffusivities, which we multiplied by our own heat capacities. For 19 oxide and nitride films the median was 0.8 too, but that range was 0.5 to 1.6, and it predicted the changes between one laboratory's films no better than assuming none. In–Zn and In–Ga–Zn oxides read 0.45 to 0.75, and no oxide of Hf or Zr could be checked. Other temperatures are nearly unchecked, and the cold values can be much lower still, as Si₃N₄'s was at 100 K.", "at_300_k_w_per_m_k": 0.886, "along_x_y_and_z_at_300_k_w_per_m_k": [0.858, 0.859, 0.94], "by_temperature_w_per_m_k": {"100 K": 0.446, "150 K": 0.614, "200 K": 0.737, "250 K": 0.824, "300 K": 0.886, "400 K": 0.961, "500 K": 1.0, "600 K": 1.03}}, "dielectric_response": {"method": "Perturbation theory in r²SCAN+rVV10 by our DFT code, on a shifted 2×2×2 mesh, with the ions' part from the harmonic modes at Γ. One soft mode can dominate that part in a cell.", "known_error": "These weren't themselves checked against measurements. In 356 oxide cells both constants were a median 2% above those of a method in VASP, whose static constant erred by about 25% against measured oxides. That one was 1.6 to 1.8 times too high for five of nine films with much La or Zr, and only 0.4 to 0.6 of the four highest measured constants, those of Nb₂O₅, SrTa₂O₆, LaLuO₃ and a bismuth borate.", "electronic_dielectric_constant": 4.28, "static_dielectric_constant": 19.9, "mean_born_charges_e": {"Hf": 4.95, "O": -2.51, "Y": 3.9}}, "notes_on_the_results": {"remarks": ["1 of the 6 melts showed Bragg peaks at first, and ended amorphous only when cooled again, faster."]}, "run_times": ["r²SCAN+rVV10 relaxation, perturbation theory with a field and Allen–Feldman sums in our DFT code (97 atoms): 760 s on 16 vCPUs (AMD EPYC)."]}